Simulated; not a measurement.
{"formula": "Rb2TeI6", "space_group": "Fm-3m", "property": "an insulator's quasiparticle gap, as photoemission measures it", "method": {"name": "G₀W₀, starting from the crystal as relaxed in r²SCAN+rVV10", "program": "dft", "settings": {"start": "r²SCAN"}, "as_run": ["G₀W₀ from r²SCAN, by the DFT code, on the structure that r²SCAN+rVV10 relaxed in the DFT code, with the screening's full dependence on frequency and without spin–orbit coupling or phonons."], "by_quantity": ["band gap, least direct gap: G₀W₀ from r²SCAN"], "in_general": "One step of many-body perturbation theory corrects a starting functional's band edges for screened exchange and correlation. Excitons, phonons and spin–orbit coupling, which usually lower absorption edges, are left out. Started from r²SCAN it averaged 0.1 eV above 24 simple solids' measured gaps, and started from HSE06 0.3, scattering by 0.2. From r²SCAN, shallow filled d levels left gaps too narrow, by 1.4 eV in CuCl and 0.5 in ZnO, probably partly because our basis is incomplete. The DFT code calculates the quasiparticle levels. Our own scripts extrapolate them in plane waves and k-points, interpolate the corrections onto the crystal's denser bands, and for heavy atoms may estimate spin–orbit coupling from its effect in r²SCAN."}, "notes": ["G₀W₀ from r²SCAN, by the DFT code, on the structure that r²SCAN+rVV10 relaxed in the DFT code, with the screening's full dependence on frequency and without spin–orbit coupling or phonons."], "caution": "Some of these results are doubtful; see the notes after them.", "structure": {"cell": {"a": 11.579}, "sites": [["Rb", "8c", 0.25, 0.25, 0.25], ["Te", "4a", 0, 0, 0], ["I", "24e", 0.2535, 0, 0]], "relaxed_in": "r²SCAN+rVV10", "starting_structure": "a calculated one from the Materials Cloud three-dimensional crystals database, as copied in the data set Massive Atomic Diversity"}, "values": {"band_gap_by_G₀W₀_from_r²SCAN_in_eV": 2.15, "least_direct_gap_by_G₀W₀_from_r²SCAN_in_eV": 2.69, "excess_of_the_least_direct_gap_over_the_band_gap_by_G₀W₀_from_r²SCAN_in_eV": 0.54}, "notes_on_the_results": {"notes": ["Band gap by G₀W₀: 2.15 eV, indirect, from W to L. The least direct gap is 2.69 eV, at L. In r²SCAN+rVV10 the valence-band top lies elsewhere, at Γ. G₀W₀ puts the band there 0.26 eV below its own top.", "In r²SCAN without rVV10, G₀W₀'s two edge states lie 1.42 eV apart. With bare exact exchange in place of r²SCAN's exchange and correlation they would lie 5.5 eV apart, so screening takes back 3.4 eV. The quasiparticles' weights Z are 0.76 at the top and 0.77 at the bottom.", "Convergence: 27 k-points, with the screening and the empty bands cut off at 100 eV, give an unconverged 2.21 eV. Extrapolating the mesh, from 16 and 27 points, changes that by −0.04 eV. Extrapolating the basis, by runs with harder PAW files and cutoffs of up to 260 eV on a coarser mesh, and by a remainder that is fitted to higher cutoffs in small cells, changes it by −0.02 eV. An edge lies between the mesh's points, where the correction is interpolated. The numerical error is about ±0.13 eV, mostly from carrying the basis's effect from the coarser mesh to the edge states.", "Spin–orbit coupling narrows r²SCAN's gap by 0.23 eV, and with its effect on each edge G₀W₀ would give about 1.92 eV."], "on_the_method": {"caveats": ["An edge lies between the mesh's points, where the correction is interpolated. The numerical error is about ±0.13 eV, mostly from carrying the basis's effect from the coarser mesh to the edge states."], "uncertainty_of_the_calculation": {"band gap": "0.13 eV"}}}, "run_times": {"this_calculation": ["G₀W₀@r²SCAN quasiparticle energies with their ground state, 4 runs (9 atoms): from 7 s (1 k-point, 949 bands, 100 eV screening cutoff) to 45 s (1 k-point, 1,936 bands, 165 eV screening cutoff) on 4 vCPUs, summing to 93 s.", "G₀W₀@r²SCAN quasiparticle energies with their ground state, 2 runs (9 atoms): 14 s (3×3×3 k-mesh, 949 bands, 100 eV screening cutoff) and 2.3 min (1 k-point, 3,762 bands, 260 eV screening cutoff) on 16 vCPUs.", "r²SCAN+rVV10 single point with band energies (9 atoms, 3×3×3 k-mesh, bands at 4 k-points): 6 s on 4 vCPUs (AMD EPYC).", "r²SCAN single point, 2 runs (9 atoms): 5 s (3×3×3 k-mesh) and 7 s (5×5×5 k-mesh) on 4 vCPUs (AMD EPYC).", "r²SCAN single point with band energies, 2 runs (9 atoms, 3×3×3 k-mesh): 6 s (bands at 16 k-points) and 8 s (bands at 22 k-points) on 4 vCPUs (AMD EPYC).", "r²SCAN+SOC single point with band energies (9 atoms, 3×3×3 k-mesh, with a search for the band edges over many further k-points): 17 s on 16 vCPUs (Intel Xeon).", "Together these used 53 vCPU-minutes."]}}